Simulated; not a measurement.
{"material": "amorphous La₅₄Hf₂₄Al₂₂ oxynitride with 48% N", "nominal_atomic_percent": {"Al": 9.54, "Hf": 10.41, "La": 23.41, "N": 27.19, "O": 29.45}, "how_its_cells_were_made": "The learned potential PET-MAD-S 1.6 cooled 6 melts of about 99 atoms (starting temperature 4300 to 4500 K) at 95 to 99 K/ps, with its pressure corrected to DFT's, to 45% of their starting temperature, and then to 300 K in a few ps. VASP, in r²SCAN+rVV10 without spin, then relaxed each glass's atoms and volume at 0 K. Springs kept the hot anions from pairing. So fast a quench leaves more disorder than a real glass has, and the composition may really crystallise or unmix.", "cell": "Number 6 of 6. One cell's values scatter about the glass's.", "atoms_in_the_cell": {"Al": 10, "Hf": 10, "La": 23, "N": 27, "O": 29}, "structure": {"method": "A learned potential's quench, last relaxed in r²SCAN+rVV10 by our DFT code.", "cubic_cell_side_angstrom": 11.485, "positions_angstrom": {"Al": [[7.96, 9.32, 7.27], [9.04, 4.47, 1.56], [1.0, 10.99, 10.75], [6.23, 4.75, 7.92], [1.06, 10.17, 7.81], [4.96, 10.49, 7.27], [3.72, 10.03, 9.43], [6.68, 4.93, 11.01], [5.47, 3.01, 3.31], [1.23, 2.43, 9.62]], "Hf": [[6.21, 10.36, 1.34], [6.23, 7.27, 6.15], [0.24, 4.94, 10.28], [6.94, 0.11, 9.75], [8.78, 5.63, 7.64], [11.09, 7.76, 9.23], [2.62, 2.71, 3.67], [8.18, 4.97, 4.41], [7.38, 1.72, 1.11], [2.76, 7.01, 3.47]], "La": [[0.77, 10.25, 3.15], [8.95, 3.11, 9.86], [11.01, 2.1, 1.29], [9.4, 10.38, 11.34], [8.49, 10.61, 3.94], [0.18, 5.13, 3.43], [2.55, 7.78, 6.55], [10.32, 7.75, 5.46], [10.41, 2.11, 4.76], [6.85, 7.84, 9.7], [3.44, 0.66, 1.05], [3.57, 6.03, 9.45], [4.08, 4.85, 5.77], [6.33, 6.93, 2.52], [0.53, 4.58, 6.96], [2.71, 8.47, 0.48], [2.66, 0.95, 6.36], [4.41, 2.32, 9.66], [4.63, 9.87, 4.21], [6.41, 1.9, 6.19], [3.12, 4.72, 1.08], [9.75, 0.25, 7.7], [10.4, 7.4, 1.31]], "N": [[1.03, 6.51, 5.24], [8.28, 7.5, 7.46], [6.18, 9.22, 6.71], [9.05, 6.02, 2.61], [2.73, 10.63, 10.8], [10.63, 5.89, 8.59], [5.24, 6.32, 7.73], [11.19, 3.14, 8.91], [3.94, 6.89, 1.79], [9.55, 3.37, 3.07], [6.66, 9.32, 3.03], [4.82, 0.17, 5.91], [8.27, 10.3, 8.81], [1.04, 7.06, 2.23], [5.81, 0.86, 0.16], [8.73, 1.1, 10.99], [7.48, 5.08, 9.26], [7.63, 3.73, 0.56], [1.04, 6.96, 10.39], [4.36, 2.78, 4.8], [10.5, 4.47, 0.34], [4.2, 10.25, 1.83], [7.27, 4.59, 6.37], [2.92, 10.02, 7.68], [5.13, 11.15, 8.97], [2.07, 3.92, 10.45], [4.56, 7.16, 4.88]], "O": [[0.26, 10.28, 0.75], [2.32, 0.73, 3.45], [4.14, 2.89, 2.1], [9.65, 8.14, 10.58], [4.18, 8.33, 9.94], [7.41, 1.63, 8.5], [6.35, 4.55, 3.53], [2.46, 1.81, 8.52], [4.97, 4.46, 10.73], [1.29, 3.23, 2.17], [2.75, 4.92, 3.6], [6.62, 1.72, 3.07], [2.5, 5.49, 7.54], [0.35, 8.56, 7.43], [5.07, 3.4, 7.8], [2.4, 8.96, 4.3], [0.84, 1.25, 10.94], [10.68, 0.53, 3.22], [9.23, 9.84, 6.16], [8.64, 1.06, 5.73], [7.67, 6.9, 4.71], [0.46, 11.4, 6.69], [7.02, 9.69, 11.16], [1.27, 2.97, 5.22], [10.26, 9.05, 3.45], [9.9, 5.16, 5.71], [6.69, 6.59, 0.13], [8.07, 11.3, 1.74], [0.08, 10.38, 9.34]]}}, "density": {"method": "The volume that VASP's r²SCAN+rVV10 gave after the learned potential's quench.", "known_error": "It was 4% from the measured density (root mean square) in 45 oxide glasses and dense films.", "g_per_cm3": 6.68}, "thermal_conductivity": {"method": "Calculated by the harmonic theory of Allen and Feldman, in r²SCAN+rVV10 without spin, by our plane-wave PAW DFT code. That relaxed the cell's atoms again at its volume, to 0.003 eV/Å, and found its force constants by perturbation theory, at 500 eV and Γ. They were interpolated to 4×4×4 wavevectors, with the long-ranged forces of the Born charges. A mode's diffusivity sums its couplings to the others by the heat flux, and we gave that sum's delta function a Gaussian's standard deviation of 0.98 meV, which is four spacings of the lower half of the modes. The modes have Bose–Einstein statistics, and the structure is frozen at every temperature. Anharmonicity, the long free paths of sound waves, any electrons' heat and a film's interfaces are left out.", "known_error": "It usually reads low, and it failed its check on films. For about 55 bulk oxide glasses at room temperature, it gave a median 0.8 of the measured value, and 0.65 to 1.1 for eight in ten. About a quarter of those were measured as diffusivities, which we multiplied by our own heat capacities. For 19 oxide and nitride films the median was 0.8 too, but that range was 0.5 to 1.6, and it predicted the changes between one laboratory's films no better than assuming none. In–Zn and In–Ga–Zn oxides read 0.45 to 0.75, and no oxide of Hf or Zr could be checked. Other temperatures are nearly unchecked, and the cold values can be much lower still, as Si₃N₄'s was at 100 K.", "cautions": ["Some of these results are doubtful; see the notes after them."], "at_300_k_w_per_m_k": 0.74, "along_x_y_and_z_at_300_k_w_per_m_k": [0.734, 0.731, 0.756], "by_temperature_w_per_m_k": {"100 K": 0.403, "150 K": 0.534, "200 K": 0.628, "250 K": 0.694, "300 K": 0.74, "400 K": 0.797, "500 K": 0.828, "600 K": 0.846}, "notes_on_the_results": {"cautions": ["In this cell, some interpolated modes away from Γ are imaginary, and are left out."]}}, "dielectric_response": {"method": "Perturbation theory in r²SCAN+rVV10 by our DFT code, on a shifted 2×2×2 mesh, with the ions' part from the harmonic modes at Γ. One soft mode can dominate that part in a cell.", "known_error": "These weren't themselves checked against measurements. In 356 oxide cells both constants were a median 2% above those of a method in VASP, whose static constant erred by about 25% against measured oxides. That one was 1.6 to 1.8 times too high for five of nine films with much La or Zr, and only 0.4 to 0.6 of the four highest measured constants, those of Nb₂O₅, SrTa₂O₆, LaLuO₃ and a bismuth borate.", "electronic_dielectric_constant": 5.43, "static_dielectric_constant": 30.8, "mean_born_charges_e": {"Al": 2.62, "Hf": 4.21, "La": 4.09, "N": -3.18, "O": -2.63}}, "run_times": ["r²SCAN+rVV10 relaxation, perturbation theory with a field and Allen–Feldman sums in our DFT code (99 atoms): 713 s on 16 vCPUs (AMD EPYC)."]}